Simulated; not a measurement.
{"formula": "BaMoO3(SeO3)", "space_group": "P2_1/c", "property": "doping limits", "method": {"name": "r²SCAN supercells of the charged native defects, at one k-point, corrected for their size, and set against HSE06's band edges", "program": "VASP 6.6.1, with our DFT code for the band edges and the permittivity, and pydefect 0.10.1 for the correction", "known_error": "Where two crystals' limits differed by 0.75 eV or more, the one with the lower value had reached the higher measured carrier density in 26 of 26 p-type pairs, mostly against three oxides, and 36 of 47 n-type ones, and in wide gaps the limits can be too hopeful by 0.7 eV or more."}, "notes": ["The limits are from vacancies of Ba, Mo, Se and O; the vacancy of a whole SeO₃ ion; interstitial Ba, Mo, Se and O; the antisites O on Ba, O on Se, O on Mo, Ba on O, Se on O, Se on Ba, Mo on O, Mo on Ba, Mo on Se, Ba on Se and Se on Mo. Of the sites of O, only three were calculated. Net charges are in brackets, with any spin. With its electrons paired, each is taken at its usual charges, or, if it has none, at growing charges of both signs, up to one that is too great for it, and beyond 4 only as far as its ions' full charges lead. Unpaired electrons are tried where one of those states has a level for them. A listed state needn't be the defect's stable one anywhere in the gap, and at a high charge may include carriers that the host traps beside it. No molecular ion was calculated as an interstitial. The supercell has 72 atoms, and its images lie 10.0 Å apart. There, at one mean-value k-point, away from Γ, VASP relaxed 165 defect structures with PBEsol, and then, with r²SCAN, each defect's best at each charge that it held. A relaxation stops, often at its first step in the second functional, once it is predicted to gain under 4 meV more in the first or 8 meV in the second, and that gain is counted. One that runs out of steps may have up to 50 meV left. The size correction (after Kumagai and Oba) uses a static permittivity of 10.4 to 14.5 by axis.", "A limit is the Fermi level at which the first of these native defects costs nothing, and says nothing of whether a dopant dissolves or is shallow.", "Aligned by the mean electrostatic potential, HSE06's valence-band top lies 0.63 eV below r²SCAN's, and its conduction-band bottom 0.38 eV above r²SCAN's, whose gap is 3.41 eV with the supercell's settings. HSE06 can make a gap this wide too narrow, and both limits too hopeful. In our tests the limits were up to 0.7 eV too hopeful in main-group oxides and nitrides, and the gaps fell shortest in salts, while those of titanates and a tantalate were about right. The chemical potentials are bounded by the crystal's competing phases, calculated in our DFT code with r²SCAN at 0 K, and by O₂ at 1000 K and 1 bar, with free energies from CODATA and the NIST-JANAF tables. Any lower form of its own formula is ignored.", "The remaining notes are on the crystal's structure and ground state.", "In a wide-gap oxide of Ti, V, Nb, Ta, Mo or W, the gap in r²SCAN is typically 0 to 15% below the measured edge of absorption, by our tests."], "structure": {"cell": {"a": 6.274, "b": 10.217, "c": 8.399, "beta": 95.21}, "sites": [["Ba", "4e", 0.2335, 0.1906, 0.0124], ["Mo", "4e", 0.2731, 0.5793, 0.2319], ["Se", "4e", 0.2084, 0.6025, 0.8243], ["O", "4e", 0.0611, 0.0173, 0.2254], ["O", "4e", 0.0834, 0.7388, 0.7409], ["O", "4e", 0.1058, 0.6137, 0.0043], ["O", "4e", 0.3114, 0.088, 0.6982], ["O", "4e", 0.3163, 0.5894, 0.4414], ["O", "4e", 0.4927, 0.153, 0.3258]], "relaxed_in": "r²SCAN", "starting_structure": "a calculated one from the Materials Project"}, "values": {"host_band_gap_eV": 4.42, "p_type_limit_above_valence_band_eV": null, "n_type_limit_below_conduction_band_eV": 1.3, "growth_for_these_limits": "the best for each doping"}, "ground_state": {"method": "r²SCAN", "program": "our DFT code", "energy_above_hull_meV_per_atom": 0, "magnetic_order": "none"}, "notes_on_the_results": {"notes": ["p-type limit: not settled, since the whole cell rearranged around one form of the O vacancy (2+) and Se on Ba (4+), which might pin first. The structures that did settle put it at 1.54 eV or more, counted from the valence-band top into the gap. With the Fermi level at that value, Mo on Se (2+) costs nothing. This is with chemical potentials, counted from the elements at 0 K, of −7.06 eV for Ba, −5.10 eV for Mo, −0.08 eV for Se and −1.10 eV for O, in equilibrium with O₂ gas at 1000 K and 1 bar, solid BaMoO₄ from the Materials Project and solid BaSe₂O₅ from the Materials Project.", "In that growth, with the Fermi level at the valence-band top, the formation energies, in the order in which the donors would pin it, are −3.08 eV for Mo on Se (2+), −2.94 eV for the O vacancy (2+), −2.55 eV for the SeO₃ vacancy (2+), −2.10 eV for Se on Ba (2+), −6.23 eV for Se on O (6+), −3.71 eV for Se on O (4+), −3.69 eV for interstitial Se (4+), −2.44 eV for interstitial Se (3+, spin 1/2), −4.80 eV for interstitial Mo (6+), −3.82 eV for interstitial Mo (5+, spin 1/2), −3.69 eV for Se on O (5+, spin 1/2), −5.58 eV for Mo on O (8+), −2.72 eV for Ba on O (4+), −2.02 eV for Se on O (3+, spin 1/2), −3.84 eV for Mo on O (6+), −2.69 eV for Mo on O (5+, spin 1/2), −0.52 eV for Mo on Se (+, spin 1/2), −0.95 eV for Se on O (2+), −0.25 eV for the O vacancy (+, spin 1/2), −0.22 eV for Mo on O (4+), 0.98 eV for Mo on O (3+, spin 1/2), 0.61 eV for Se on Ba (+, spin 1/2), 1.07 eV for Se on O (+, spin 1/2), 2.67 eV for interstitial Ba (2+), 1.49 eV for the SeO₃ vacancy (+, spin 1/2), 3.23 eV for Mo on O (2+), 3.23 eV for Ba on O (2+), 5.75 eV for interstitial Ba (+, spin 1/2) and 6.19 eV for O on Se (+, spin 1/2). Where a defect costs more at a greater charge, by these energies it never takes that charge with the Fermi level in the gap. For a lower form of interstitial Ba (2+), interstitial Se (6+), O on Ba (2+), O on Ba (4+), O on Mo (2+), O on Mo (4+), a lower form of Ba on O (2+), Ba on O (3+), Ba on O (+), a lower form of Mo on O (4+), a lower form of Mo on O (6+), a lower form of Mo on O (8+), Mo on O (+), a lower form of Mo on O (5+, spin 1/2), Mo on O (7+) and Mo on Ba (4+) there is only a rough estimate from PBEsol, by which each would pin the Fermi level later. Mo on Se (2+) has 4 O at 1.73 to 1.85 Å, where Se had 3 O at 1.71 Å, and lies 0.4 Å off the site, and 2 O atoms have moved 0.7 to 0.8 Å off their sites.", "n-type limit: 1.30 eV, counted from the conduction-band bottom into the gap. With the Fermi level there, the Ba vacancy (2−) costs nothing. This is in the growth that favours n-type doping most, with chemical potentials, counted from the elements at 0 K, of −7.02 eV for Ba, −4.98 eV for Mo, 0.00 eV for Se and −1.14 eV for O, in equilibrium with elemental Se, solid BaMoO₄ from the Materials Project and solid BaSe₂O₅ from the Materials Project.", "In that growth, with the Fermi level at the conduction-band bottom, the formation energies, in the order in which the acceptors would pin it, are −2.60 eV for the Ba vacancy (2−), −1.80 eV for Se on Mo (2−), −1.39 eV for interstitial O (2−), −2.70 eV for the Se vacancy (4−), −0.81 eV for O on Se (4−), −0.38 eV for O on Ba (2−), −0.42 eV for the Se vacancy (3−, spin 1/2), −0.38 eV for O on Ba (3−, spin 1/2), 0.33 eV for O on Se (3−, spin 1/2), 0.16 eV for Se on Mo (−, spin 1/2), 0.85 eV for O on Mo (4−), 1.36 eV for Se on O (3−, spin 1/2), 1.69 eV for O on Mo (3−, spin 1/2), 2.28 eV for Se on O (4−), 2.13 eV for O on Se (2−), 1.12 eV for interstitial O (−, spin 1/2), 2.52 eV for Se on O (2−), 1.37 eV for the Ba vacancy (−, spin 1/2), 1.73 eV for Se on O (−, spin 1/2), 3.84 eV for O on Mo (2−), 2.11 eV for O on Ba (−, spin 1/2), 3.64 eV for O on Se (−, spin 1/2), 7.47 eV for Mo on O (2−) and 7.92 eV for Mo on O (−, spin 1/2). Where a defect costs more at a greater charge, by these energies it never takes that charge with the Fermi level in the gap. For the Mo vacancy (6−), O on Ba (4−), O on Mo (6−), a lower form of O on Mo (3−, spin 1/2), Ba on O (2−), Ba on O (4−), Ba on Se (2−), a lower form of Se on O (4−), a lower form of Mo on O (2−) and Mo on O (4−) there is only a rough estimate from PBEsol, by which each would pin the Fermi level later. Around the Ba vacancy (2−), its 11 nearest O (at first 2.77 to 3.35 Å away) move by up to 0.2 Å outwards.", "O on Se (2+) is left out, since it doesn't hold that charge here, and takes electrons from the valence band or from distant atoms. The Se vacancy (5−), O on Se (6−), O on Se (5−) and O on Mo (8−) are left out, since each doesn't hold that charge here, and gives electrons to the conduction band or to distant atoms. Whether a defect holds a charge was tested only in PBEsol or r²SCAN, so a state that is left out might be held with the Fermi level between r²SCAN's band edge and HSE06's. One of the runs for O on Ba (4−) gave no usable energy, so a cheaper form may have been missed. A hole or an electron in a wide orbital that is made of a band's own states is taken to move with that band's edge from r²SCAN to HSE06. The formation energies above include that change, which is 0.38 eV for the SeO₃ vacancy (+, spin 1/2), 0.63 eV for the Ba vacancy (−, spin 1/2), 0.75 eV for Se on O (2−) and 0.75 eV for Se on O (4−)."]}, "run_times": {"this_property": ["Our DFT code, r²SCAN single point (36 atoms, 24 k-points): 34 s on 4 vCPUs (AMD EPYC).", "Our DFT code, HSE06 single point with band energies (36 atoms, 12 k-points, bands at 2 k-points): 4.0 min on 16 vCPUs (AMD EPYC).", "Our DFT code, r²SCAN single point with band energies (36 atoms, 45 k-points, bands at 4 k-points): 14 s on 16 vCPUs (AMD EPYC).", "Our DFT code, r²SCAN DFPT Γ-point phonons, permittivity and Born charges with their ground state (36 atoms, 24 k-points, further k-points of its own for the field's response): 2.3 min on 16 vCPUs (AMD EPYC).", "pydefect, finite-size charge corrections, 217 runs: 2 to 5 s each on 4 vCPUs, summing to 9.4 min.", "Its runs, timed or not, include those on the perfect crystal, and any on an element, but not those behind its hull of competing phases."]}}